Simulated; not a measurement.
{"formula": "La4PtPS2", "space_group": "P2/m", "property": "electric field gradients and quadrupole couplings", "method": {"name": "r²SCAN+rVV10", "program": "dft", "known_error": "In our tests on 74 crystals, 83 quadrupole couplings of various elements lay typically 10% from the measured ones, and within 25% four times in five, though small ones can be far off."}, "notes": ["The gradients are for atoms at rest. Vzz is the tensor's principal value of largest size. A coupling is the size of eQVzz/h, for the isotope's tabulated quadrupole moment Q (Stone, IAEA, INDC(NDS)-0833, 2021). A site's number counts its element's sites in the structure's order.", "Spin–orbit coupling is left out, which can move the gradients at and beside Pt. In our tests it moved some heavy elements' by next to nothing, and Bi's in Bi₂Se₃ by over half."], "caution": "Some of these results are doubtful; see the notes after them.", "structure": {"cell": {"a": 7.322, "b": 4.177, "c": 7.346, "beta": 109.24}, "sites": [["La", "2m", 0.2495, 0, 0.7456], ["La", "2n", 0.2464, 0.5, 0.2493], ["Pt", "1a", 0, 0, 0], ["P", "1f", 0, 0.5, 0.5], ["S", "1e", 0.5, 0.5, 0], ["S", "1g", 0.5, 0, 0.5]], "relaxed_in": "r²SCAN+rVV10", "starting_structure": "a calculated one from the Alexandria database"}, "values": {"sites": {"La1": {"Vzz_1e21_V_per_m2": 3.18, "asymmetry": 0.13, "Vzz_axis": "along its bonds to Pt and S", "isotope": "139La", "quadrupole_coupling_size_MHz": 15.9, "highest_NQR_line_MHz": 3.39}, "La2": {"Vzz_1e21_V_per_m2": -4.1, "asymmetry": 0.74, "Vzz_axis": "along its bonds to P and S", "isotope": "139La", "quadrupole_coupling_size_MHz": 20.4, "highest_NQR_line_MHz": 4.12}, "Pt": {"Vzz_1e21_V_per_m2": null}, "P": {"Vzz_1e21_V_per_m2": 0.69, "asymmetry": 0.34}, "S1": {"Vzz_1e21_V_per_m2": -0.88, "asymmetry": 0.85, "isotope": "33S", "quadrupole_coupling_size_MHz": 1.47, "highest_NQR_line_MHz": 0.821}, "S2": {"Vzz_1e21_V_per_m2": -0.69, "asymmetry": 0.39, "isotope": "33S", "quadrupole_coupling_size_MHz": 1.15, "highest_NQR_line_MHz": 0.589}}}, "ground_state": {"method": "r²SCAN+rVV10", "program": "dft", "energy_above_hull_meV_per_atom": 86, "magnetic_order": "none"}, "notes_on_the_results": {"notes": ["In 10²¹ V/m², Vzz comes out as −10.3 (asymmetry 0.02) at Pt. That isn't given as a value, since it's what is left of large parts that cancel, on which our codes have disagreed.", "At P, S1 and S2, a coarser mesh of k-points may change the gradient by up to a quarter, or by 0.04 × 10²¹ V/m² where it is small.", "Where the asymmetry is near 1, Vzz's sign and axis say little."]}, "run_times": {"this_property": ["r²SCAN+rVV10 single point with electric field gradients, 2 runs (8 atoms): 20 s (864 k-points) and 28 s (1,936 k-points) on 16 vCPUs."]}}